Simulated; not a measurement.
{"formula": "MgZn3F8", "space_group": "Cm", "property": "electric field gradients and quadrupole couplings", "method": {"name": "r²SCAN", "program": "dft", "known_error": "In our tests on 74 crystals, 83 quadrupole couplings of various elements lay typically 10% from the measured ones, and within 25% four times in five, though small ones can be far off."}, "notes": ["The gradients are for atoms at rest. Vzz is the tensor's principal value of largest size. A coupling is the size of eQVzz/h, for the isotope's tabulated quadrupole moment Q (Stone, IAEA, INDC(NDS)-0833, 2021). A site's number counts its element's sites in the structure's order.", "The remaining notes are on the crystal's structure and ground state.", "The gap of a halide in r²SCAN is typically 25 to 35% too narrow, by our tests."], "caution": "Some of these results are doubtful; see the notes after them.", "values": {"sites": {"Mg": {"Vzz_1e21_V_per_m2": 0.43, "asymmetry": 0.79, "isotope": "25Mg", "quadrupole_coupling_size_MHz": 2.08, "highest_NQR_line_MHz": 0.57}, "Zn1": {"Vzz_1e21_V_per_m2": -4.25, "asymmetry": 0.87, "Vzz_axis": "towards a neighbouring F", "isotope": "67Zn", "quadrupole_coupling_size_MHz": 12.5, "highest_NQR_line_MHz": 3.39}, "Zn2": {"Vzz_1e21_V_per_m2": -3.51, "asymmetry": 0.84, "Vzz_axis": "towards a neighbouring F", "isotope": "67Zn", "quadrupole_coupling_size_MHz": 10.3, "highest_NQR_line_MHz": 2.81}, "Zn3": {"Vzz_1e21_V_per_m2": 1.92, "asymmetry": 0.46, "Vzz_axis": "along b", "isotope": "67Zn", "quadrupole_coupling_size_MHz": 5.65, "highest_NQR_line_MHz": 1.63}, "F1": {"Vzz_1e21_V_per_m2": 9.87, "asymmetry": 0.07}, "F2": {"Vzz_1e21_V_per_m2": -6.52, "asymmetry": 0.58}, "F3": {"Vzz_1e21_V_per_m2": -8.01, "asymmetry": 0.82}, "F4": {"Vzz_1e21_V_per_m2": 13.2, "asymmetry": 0.06}, "F5": {"Vzz_1e21_V_per_m2": 1.94, "asymmetry": 0.51}, "F6": {"Vzz_1e21_V_per_m2": -8.96, "asymmetry": 0.53}, "F7": {"Vzz_1e21_V_per_m2": 7.95, "asymmetry": 0.9}, "F8": {"Vzz_1e21_V_per_m2": 5.79, "asymmetry": 0.22}}}, "structure": {"cell": {"a": 12.755, "b": 3.901, "c": 6.671, "beta": 106.92}, "sites": [["Mg", "2a", 0, 0, 0], ["Zn", "2a", 0.1008, 0, 0.5893], ["Zn", "2a", 0.2994, 0, 0.0063], ["Zn", "2a", 0.3992, 0, 0.5939], ["F", "2a", 0.0616, 0, 0.2927], ["F", "2a", 0.1359, 0, 0.9172], ["F", "2a", 0.2637, 0, 0.6822], ["F", "2a", 0.3294, 0, 0.3028], ["F", "2a", 0.468, 0, 0.9502], ["F", "2a", 0.5605, 0, 0.5982], ["F", "2a", 0.8415, 0, 0.0003], ["F", "2a", 0.9359, 0, 0.6655]], "relaxed_in": "r²SCAN", "starting_structure": "a calculated one from the Alexandria database"}, "ground_state": {"method": "r²SCAN", "program": "dft", "energy_above_hull_meV_per_atom": 68, "magnetic_order": "none"}, "notes_on_the_results": {"notes": ["Where the asymmetry is near 1, Vzz's sign and axis say little."]}, "run_times": {"this_property": ["r²SCAN single point with electric field gradients (12 atoms, 240 k-points): 23 s on 4 vCPUs (AMD EPYC)."]}}